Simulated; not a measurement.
{"formula": "Sc5As4Te", "space_group": "Immm", "property": "orbital make-up of the electronic states", "method": {"name": "r²SCAN, with Löwdin's projections of the states", "program": "our DFT code", "known_error": "In our tests on 61 crystals, our DFT code and VASP agreed within 0.05 eV on a centre and 1 point on a share nine times in ten, but another choice of orbitals often changes a share by 10 to 60% of itself, and typically moves a centre by 0.1 eV, or by 0.3 for an early metal's d and 0.7 for a metal's p."}, "notes": ["Our DFT code projects the states on free atoms' orbitals, made orthogonal by Löwdin's method, and our own script averages over energy, so counts and shares are approximate.", "A shell's centre is the mean energy of the middle 80% of its filled states, over all its element's atoms, and its marks are the means around their 10% and 90% points. Its count includes its share of the bonds, so a formally empty shell has one too.", "Energies are from the Fermi level, and states are counted down to −17 eV. A shell may have gaps between its marks, so its centre is a mean and needn't be a level. Weight in a distant band can pull a mark far out, and the centre too.", "Densities of states are of both spins, and are converged to about 5%, except beside narrow peaks and in dips. Those at the Fermi level are averaged over about 0.1 eV, so beside a steep edge they take in its tail.", "The rest of the states lies in shells that aren't named, such as most elements' outer s, or in no orbital, as between the atoms. Most metals' empty p shells aren't projected on, so their neighbours' counts and shares take in part of that weight.", "The d shell of Sc is wide enough to take in part of the neighbours' states, so its weight in the filled states and at the Fermi level can be too high.", "These states are calculated without spin–orbit coupling, which would split Te 5p."], "structure": {"cell": {"a": 3.915, "b": 5.574, "c": 19.673}, "sites": [["Sc", "2a", 0, 0, 0], ["Sc", "4i", 0, 0, 0.1982], ["Sc", "4i", 0, 0, 0.3873], ["As", "4j", 0.5, 0, 0.0997], ["As", "4j", 0.5, 0, 0.2963], ["Te", "2d", 0.5, 0, 0.5]], "relaxed_in": "r²SCAN", "starting_structure": "a calculated one from the Alexandria database"}, "values": {"filled_shells": {"Sc 3d": {"electrons_per_atom": 1.8, "centre_eV": null, "lower_mark_eV": null, "upper_mark_eV": -1.0}, "As 4s": {"electrons_per_atom": 1.6, "centre_eV": -11.17, "lower_mark_eV": -11.7, "upper_mark_eV": -10.3}, "As 4p": {"electrons_per_atom": 4.1, "centre_eV": -3.09, "lower_mark_eV": -4.8, "upper_mark_eV": -1.9}, "Te 5s": {"electrons_per_atom": 1.7, "centre_eV": -12.65, "lower_mark_eV": -13.1, "upper_mark_eV": -11.2}, "Te 5p": {"electrons_per_atom": 4.6, "centre_eV": -4.25, "lower_mark_eV": -5.5, "upper_mark_eV": -2.4}}, "states_at_the_fermi_level_per_eV_per_atom": 0.21, "mean_states_per_eV_per_atom_in_ranges_from_the_fermi_level": {"−1.5 to 0 eV": 0.13, "−0.3 to 0 eV": 0.19, "0 to 0.3 eV": 0.25, "0 to 1.5 eV": 0.7}, "shares_at_the_fermi_level_percent": {"Sc 3d": 84, "As 4p": 9, "Te 5p": 2, "the rest": 5}, "states_at_the_fermi_level_per_eV_per_atom_of_its_element": {"Sc 3d": 0.36, "As 4s": 0.001, "As 4p": 0.046, "Te 5s": 0.001, "Te 5p": 0.041}}, "ground_state": {"method": "r²SCAN", "program": "our DFT code", "energy_above_hull_meV_per_atom": 31, "magnetic_order": "none"}, "notes_on_the_results": {"notes": ["Part of Sc 3d lies far down, among the s bands, which pull its lower mark down to −7.8 eV, and can pull its centre too, which comes out at −2.98 eV, so neither is given as a value.", "Within 1.5 eV of the Fermi level the density of states, per eV and atom and averaged over about 0.1 eV, is highest (1.38) at the upper end of that range. Within 1.5 eV of the Fermi level it is lowest (0.078) at −0.90 eV."]}, "run_times": {"this_property": ["Our DFT code, r²SCAN single point with density of states (10 atoms, 9×9×9 k-mesh, 17×17×17 k-mesh for the density of states): 61 s on 16 vCPUs (AMD EPYC)."]}}